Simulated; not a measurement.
{"formula": "MgAl2O4", "space_group": "Pnma", "property": "point defect", "of": {"defect": "Al vacancy", "site": ["Al", "4c", 0.0585, 0.25, 0.3834]}, "method": {"name": "r²SCAN supercell at one k-point, searched from several starting structures in PBEsol, corrected for its size, and set against HSE06's band edges", "program": "VASP 6.6.1, with our DFT code for the band edges and the permittivity, and pydefect 0.10.1 for the correction", "known_error": "This sort of defect wasn't checked systematically, but donors' levels deeper than 0.1 eV were 0.4 eV from measured ones on average, and anion vacancies' 0.6 eV, and localised holes were up to 0.8 eV too deep; formation energies were 0.5 eV off for Schottky and Frenkel pairs, nearly all in halides, and a like calculation of neutral oxygen vacancies was 0.8 eV off."}, "notes": ["The remaining notes are on the crystal's structure and ground state.", "The measured crystal that matches it was made under high pressure, and may be only metastable at normal pressure.", "A real form can lie above another if it is made at high pressure or temperature. DFT can also misrank two forms, as r²SCAN puts rutile above anatase, and hcp Co above bcc.", "The gap in r²SCAN is typically 20 to 30% too narrow, by our tests."], "caution": "Some of these results are doubtful; see the notes after them.", "values": {"host_band_gap_eV": 7.13, "stable_charges": [1, -2, -3], "further_charges_may_be_stable": true, "transition_levels": [{"charges": "+1/-2", "above_valence_band_eV": null, "below_conduction_band_eV": null}, {"charges": "-2/-3", "above_valence_band_eV": 2.94, "below_conduction_band_eV": 4.19, "kind": "hole localised at the defect"}], "formation_energy_with_fermi_level_at_valence_band_top_eV": {"+1": 3.99, "0": 5.25, "-1": 6.69, "-2": 7.19, "-3": 10.14}, "formation_energy_with_fermi_level_in_mid_gap_eV": -0.56, "growth_for_these_energies": {"favours_the_defect": "most", "chemical_potentials_from_elements_at_0_K_eV": {"Al": -6.62}, "in_equilibrium_with": ["the phases into which the crystal would decompose, in its place", "O₂ gas at 1000 K and 1 bar", "solid MgO from the Materials Project", "solid Mg₃Al₁₄O₂₄ from the Materials Project"]}, "opposite_growth": {"chemical_potentials_from_elements_at_0_K_eV": {"Al": 0.0}, "in_equilibrium_with": ["the phases into which the crystal would decompose, in its place", "elemental Al"], "adds_to_formation_energy_eV": 6.62}, "unpaired_electrons": {"+1": 0, "-2": 1, "-3": 0}, "capture_of_a_carrier": {"charge_before": -2, "captures": "electron", "zero_phonon_line_eV": 4.19, "relaxation_energy_eV": 1.49, "mean_phonon_energy_meV": 78, "huang_rhys_factor": 19.1, "classical_barrier_to_nonradiative_capture_eV": 1.22, "emission_peak_if_radiative_eV": 2.7, "emission_width_at_300_K_eV": 0.84}}, "structure": {"cell": {"a": 8.661, "b": 2.784, "c": 9.932}, "sites": [["Mg", "4c", 0.2451, 0.25, 0.1524], ["Al", "4c", 0.0585, 0.25, 0.3834], ["Al", "4c", 0.0868, 0.25, 0.8967], ["O", "4c", 0.0883, 0.25, 0.5706], ["O", "4c", 0.2992, 0.25, 0.8315], ["O", "4c", 0.3799, 0.25, 0.5292], ["O", "4c", 0.4638, 0.25, 0.2838]], "relaxed_in": "r²SCAN", "starting_structure": "a measured one from the Crystallography Open Database"}, "ground_state": {"method": "r²SCAN", "program": "our DFT code", "energy_above_hull_meV_per_atom": 90, "magnetic_order": "none"}, "notes_on_the_results": {"notes": ["Charges from +1 to −3 were calculated, in a supercell of 112 atoms whose images lie 10.3 Å apart. There, at one mean-value k-point, away from Γ, VASP relaxed 44 defect structures with PBEsol, and then, with r²SCAN, the best at each charge that the defect held. A relaxation stops, often at its first step in the second functional, once it is predicted to gain under 4 meV more in the first or 8 meV in the second, and that gain is counted. One that runs out of steps may have up to 50 meV left. The size correction (after Kumagai and Oba) uses a static permittivity of 12 to 20 by axis. Of two sites it is on the one that is lowest at a charge of −3, by 0.82 eV in PBEsol. Its other charges were started only there, and on another site its levels may differ.", "Aligned by the mean electrostatic potential, HSE06's valence-band top lies 0.88 eV below r²SCAN's, and its conduction-band bottom 0.03 eV above r²SCAN's, whose gap is 6.23 eV with the supercell's settings. Unless it is said below, a deep level stays put while those edges move, so its depth changes by that edge's shift.", "The level (+1/−2) isn't settled, since if the localised hole comes out too deep, it comes out too near the valence band. The crossing (+1/−3) doesn't depend on that, and lies 1.54 eV above the valence-band top. At the level (−2/−3) the hole is localised on a single O (one with 2 Al and 2 Mg neighbours). Its energy is taken from the orbital that it empties, in the distorted cell with that orbital filled, since r²SCAN would spread it out, and moves with the valence-band top from r²SCAN to HSE06.", "At a charge of −3, its 6 nearest O (at first 1.85 to 1.94 Å away) move about 0.2 Å outwards. At a charge of +1, one O atom nearby moves 1.7 Å, into the empty site, and then has 2 O at 1.48 Å. At a charge of −2 the defect has the localised hole. 79% of its orbital is on one O, with 6% on another O nearby. The first O's 2 bonds to Al, of 1.85 Å, lengthen by 0.09 Å, and its 2 bonds to Mg, of 2.05 Å, lengthen by 0.12 Å.", "At a charge of −1 it or the atoms near it can rearrange, but the best such structure that was found misses being stable by 0.56 eV where it comes nearest: its 6 nearest O (at first 1.85 to 1.94 Å away) move by up to 0.3 Å outwards and 0.3 Å inwards, and two O have formed a bond of 1.55 Å.", "These energies put the crystal 49 meV per atom above its competing phases of other formulas, so it is taken as level with them, which narrows the chemical potentials' range or fixes them.", "At a charge of −2 the defect can capture an electron from the conduction-band bottom, which frees 4.19 eV. The atoms then move, by 1.5 amu^½ Å in mass-weighted distance, and give 1.49 eV to phonons, so the emission peaks at 2.70 eV. Of that relaxation, 0.50 eV is the correction for the cell's size, mostly for the ions' polarisation beyond it. The motion and its forces are only those within the cell. By the forces that set off that motion, the phonons' mean energy is 78 meV, and so the Huang–Rhys factor is 19. That makes the band 0.80 eV wide at half its height in the cold, and 0.84 eV at 300 K. The two states' parabolas cross 1.2 eV up, which is the classical barrier to capture without light. Any error in HSE06's gap passes into these energies. Stiff modes rule the phonons' mean energy, so the Huang–Rhys factor is a lower bound. In our tests in GaN, this method's emission peaks were 0.15 to 0.9 eV too low.", "At a charge of +1 at least one starting structure didn't settle, or rearranged the whole cell, and is left out. At a charge of −1 or above, the vacancy's holes can bond the anions around it in many ways. So further starting structures brought those anions together, or moved one towards the empty site. The most promising new structures, if any, were also relaxed in r²SCAN, and count where it finds them clearly lower. A still lower one isn't ruled out.", "With the Fermi level at the conduction-band bottom, Mg on Al's site and a distant vacancy of Mg together cost 1.6 eV less, so there this vacancy may turn into such a pair. By this method a hole also traps itself in the perfect crystal, by 1.00 eV, so no more than the rest of its depth binds it to the defect.", "These numbers aren't settled, and are only for information. Counted from the valence-band top, the runs put the level (+1/−2) at 1.07 eV.", "O₂ is taken as no richer than at 1000 K and 1 bar, and all else is at 0 K. With the Fermi level less than 3.76 eV below the conduction-band bottom its energy is below zero, so it would form until it had pushed the Fermi level back.", "The size correction reaches 1.7 eV, so the energy at a charge of −3 is less sure. Only the nearest neighbours are listed, so longer bonds may be left out. HSE06 often makes so wide a gap too narrow, by a few tenths of an eV or, in the widest, by over 2 eV, so levels may lie further from one edge or both than is given, and one just inside the true gap may be missed. The edges' error also passes into the formation energies of charged states, and of those with a shallow or localised carrier.", "The remaining notes are on the crystal's structure and ground state.", "The crystal lies 90 meV per atom above another structure of this formula, a measured one (COD 9005807) in space group Fd-3m."]}, "run_times": {"this_property": ["Our DFT code, r²SCAN single point (28 atoms, 40 k-points): 9 s on 4 vCPUs (AMD EPYC).", "Our DFT code, HSE06 single point (28 atoms, 24 k-points): 32 s on 16 vCPUs (AMD EPYC).", "Our DFT code, r²SCAN single point with band energies (28 atoms, 108 k-points, bands at 4 k-points): 39 s on 4 vCPUs (Intel Xeon).", "Our DFT code, r²SCAN DFPT Γ-point phonons, permittivity and Born charges with their ground state (28 atoms, 40 k-points, further k-points of its own for the field's response): 45 s on 16 vCPUs (AMD EPYC).", "pydefect, finite-size charge corrections, 52 runs: 2 to 6 s each on 4 vCPUs, summing to 2.2 min.", "Its runs, timed or not, include those on the perfect crystal, and any on an element, but not those behind its hull of competing phases."]}}